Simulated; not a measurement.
{"formula": "CsPO2N2H4", "space_group": "P4_32_12", "property": "band gap under pressure", "method": {"name": "r²SCAN, from cells of slightly less and more volume with the shape and atoms relaxed, at 0 K", "program": "dft", "known_error": "In our tests of r²SCAN on nine mostly stiff crystals without moments, the gap's dE/d ln V was on average 1.0 eV from the measured one and its dE/dP 7 meV per GPa, though a soft crystal's error per GPa can be many times that."}, "notes": ["The remaining notes are on the crystal's structure and ground state.", "The gap in r²SCAN is typically 20 to 30% too narrow, by our tests."], "structure": {"cell": {"a": 5.603, "c": 15.452}, "sites": [["Cs", "4a", 0.1421, 0.1421, 0], ["P", "4a", 0.6015, 0.6015, 0], ["O", "8b", 0.1354, 0.1458, 0.7931], ["N", "8b", 0.1344, 0.691, 0.1717], ["H", "8b", 0.0173, 0.3726, 0.441], ["H", "8b", 0.2139, 0.2177, 0.6136]], "relaxed_in": "r²SCAN", "starting_structure": "a calculated one from the Materials Project"}, "values": {"gap_slope_with_pressure_meV_per_GPa": 188, "gap_slope_with_log_volume_eV": -4.24, "least_direct_gap_slope_with_log_volume_eV": -4.24, "hydrostatic_bulk_modulus_GPa": 22.5}, "ground_state": {"method": "r²SCAN", "program": "dft", "energy_above_hull_meV_per_atom": 0, "band_gap_eV": 5.39, "magnetic_order": "none"}, "notes_on_the_results": {"notes": ["With 2% less and more volume (steps of 0.02 in ln V), and the shape and atoms relaxed, the pressure changes by +0.47 and −0.43 GPa, which is a bulk modulus of 22.5 GPa. Each 1% of volume changes a by 0.31% and c by 0.38%.", "The r²SCAN gap changes by +86 meV when squeezed and by −83 meV when stretched, so dE/d ln V is −4.24 eV and dE/dP is 188.3 meV per GPa.", "The gap stays direct, so the least direct gap has nearly the same slope."]}, "run_times": {"this_property": ["r²SCAN relaxation in a fixed cell, 5 runs (40 atoms, 100 k-points): from 22 s (1 step) to 45 s (5 steps) on 16 vCPUs (AMD EPYC), summing to 2.9 min.", "r²SCAN single point with band energies, 3 runs (40 atoms, bands at 20 k-points): from 12 s (18 k-points) to 15 s (16 k-points) on 16 vCPUs (AMD EPYC), summing to 39 s.", "Together these used 57 vCPU-minutes."]}}